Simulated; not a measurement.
{"formula": "AlVO4", "space_group": "C2/m", "property": "point defect", "of": {"defect": "Tb on V's site"}, "method": {"name": "r²SCAN supercell at one k-point, searched from several starting structures in PBEsol, corrected for its size, and set against HSE06's band edges, with the 4f electrons of Tb held in the core, as many as Tb³⁺ has", "program": "VASP 6.6.1, with our DFT code for the band edges and the permittivity, and pydefect 0.10.1 for the correction", "known_error": "This sort of defect wasn't checked systematically, but donors' levels deeper than 0.1 eV were 0.4 eV from measured ones on average, and anion vacancies' 0.6 eV; any level at which the 4f shell of Tb gains or loses an electron is missing, and so is any charge that needs one; formation energies were 0.5 eV off for Schottky and Frenkel pairs, nearly all in halides, and a like calculation of neutral oxygen vacancies was 0.8 eV off."}, "notes": ["Charges from +2 to −2 were calculated, in a supercell of 96 atoms whose images lie 9.6 Å apart. There, at one mean-value k-point, away from Γ, VASP relaxed 22 defect structures with PBEsol, and then, with r²SCAN, the best at each charge that the defect held. A relaxation stops, often at its first step in the second functional, once it is predicted to gain under 4 meV more in the first or 8 meV in the second, and that gain is counted. One that runs out of steps may have up to 50 meV left. The size correction (after Kumagai and Oba) uses a static permittivity of 11 to 32 by axis.", "This Tb has no valence electron left to give once the defect's charge is −2, so at +2 the further holes are on the host's atoms. Only the nearest neighbours are listed, so longer bonds may be left out.", "The remaining notes are on the crystal's structure and ground state.", "In our tests on thirteen oxides of pentavalent V, the gap in r²SCAN was from 13% narrower than the measured one to 30% wider, and more often wider."], "caution": "Some of these results are doubtful; see the notes after them.", "values": {"stable_charges": null, "transition_levels": null}, "structure": {"cell": {"a": 11.665, "b": 3.601, "c": 6.372, "beta": 107.87}, "sites": [["Al", "4i", 0.2053, 0, 0.3179], ["V", "4i", 0.1012, 0, 0.7386], ["O", "4i", 0.0515, 0, 0.3465], ["O", "4i", 0.1405, 0, 0.0088], ["O", "4i", 0.2616, 0, 0.6476], ["O", "4i", 0.3667, 0, 0.3027]], "relaxed_in": "r²SCAN", "starting_structure": "a calculated one from the Alexandria database"}, "ground_state": {"method": "r²SCAN", "program": "our DFT code", "energy_above_hull_meV_per_atom": 11, "magnetic_order": "none"}, "notes_on_the_results": {"notes": ["The band edges are HSE06's, by our DFT code, 3.9 eV apart. Aligned by the mean electrostatic potential, HSE06's valence-band top lies 0.72 eV below r²SCAN's, and its conduction-band bottom 0.48 eV above r²SCAN's, whose gap is 2.68 eV with the supercell's settings. Unless it is said below, a deep level stays put while those edges move, so its depth changes by that edge's shift.", "The defect's levels aren't settled, since at a charge of +2 a run didn't finish or didn't settle.", "The study goes on without counting those runs of the defect, so none of the numbers below is settled. As the Fermi level rises through the gap, the defect's charge goes from +2 to +1, then −1, then −2. (+2/+1) lies 1.13 eV above the valence-band top and 2.74 eV below the conduction-band bottom. (+1/−1) lies 1.94 eV above the valence-band top and 1.93 eV below the conduction-band bottom. It takes more than one electron at once (negative U), and there the charge 0 lies 0.53 eV higher. (−1/−2) lies 2.26 eV above the valence-band top and 1.61 eV below the conduction-band bottom.", "At a charge of −2, it has 5 O at 1.95 to 2.35 Å, where V had 5 O at 1.64 to 2.12 Å. At a charge of −1, with one unpaired electron and 81% of the atoms' spin on two O, it has 5 O at 2.03 to 2.34 Å, where V had 5 O at 1.64 to 2.12 Å, and one O atom has moved 0.7 Å away from the defect's site. At a charge of +1, with one unpaired electron and 88% of the atoms' spin on two O, it has 6 O at 2.17 to 2.63 Å, where V had 5 O at 1.64 to 2.12 Å, and lies 1.0 Å off the site, and one O atom has moved 1.9 Å off its site, and two O have formed a bond of 1.38 Å. At a charge of +2, it has 7 O at 2.15 to 2.55 Å, where V had 5 O at 1.64 to 2.12 Å, and lies 1.1 Å off the site, and one O atom has moved 2.1 Å off its site, and two O have formed a bond of 1.46 Å.", "Formation energy, not settled: 5.91 eV with the Fermi level in mid-gap (2.84 eV at the valence-band top and 2.37 eV at the conduction-band bottom), under the conditions of growth that favour the defect most, with chemical potentials, counted from the elements at 0 K, of −9.40 eV for Tb and −6.06 eV for V, in equilibrium with O₂ gas at 1000 K and 1 bar, solid Al₂O₃ from the Materials Project and solid TbVO₄ from the Materials Project. The competing phases have Tb only as trivalent, so a real phase with another valence could raise the defect's least cost.", "At a charge of −2 the defect can capture a hole from the valence-band top, which frees 2.26 eV. Its luminescence isn't settled, since its levels aren't, so these numbers are only for information. The atoms then move, by 2.0 amu^½ Å in mass-weighted distance, and give 0.80 eV to phonons, so the emission peaks at 1.46 eV. Of that relaxation, 0.28 eV is the correction for the cell's size, mostly for the ions' polarisation beyond it. The motion and its forces are only those within the cell. By the forces that set off that motion, the phonons' mean energy is 54 meV, and so the Huang–Rhys factor is 15. That makes the band 0.49 eV wide at half its height in the cold, and 0.56 eV at 300 K. The two states' parabolas cross 0.66 eV up, which is the classical barrier to capture without light. Any error in HSE06's gap passes into these energies.", "At a charge of +2 at least one starting structure didn't settle, or rearranged the whole cell, and is left out. The 4f electrons of Tb are held in the core, so any band edge, level or trapping that they would bring is left out.", "The remaining notes are on the crystal's structure and ground state.", "The crystal lies 11 meV per atom above another structure of this formula, one from the Materials Project in space group P-1."]}, "run_times": {"this_property": ["Our DFT code, r²SCAN single point (12 atoms, 80 k-points): 7 s on 4 vCPUs (Intel Xeon).", "Our DFT code, HSE06 single point with band energies (12 atoms, 80 k-points, bands at 8 k-points): 76 s on 16 vCPUs (Intel Xeon).", "Our DFT code, r²SCAN single point with band energies (12 atoms, 196 k-points, bands at 4 k-points): 13 s on 4 vCPUs (Intel Xeon).", "Our DFT code, r²SCAN DFPT Γ-point phonons, permittivity and Born charges with their ground state (12 atoms, 120 k-points, further k-points of its own for the field's response): 20 s on 16 vCPUs (AMD EPYC).", "pydefect, finite-size charge corrections, 21 runs: 2 to 4 s each on 4 vCPUs, summing to 55 s.", "Its runs, timed or not, include those on the perfect crystal, and any on an element, but not those behind its hull of competing phases."]}}